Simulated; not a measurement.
{"formula": "DyMoB4", "space_group": "Pbam", "property": "lattice thermal conductivity", "of": {"temperature_K": 600}, "method": {"name": "the phonons' Boltzmann equation with three-phonon, four-phonon and isotope scattering, and wave-like tunnelling between branches, on forces from r²SCAN", "program": "Our DFT code, phono3py 4.13 and FourPhonon 1.3, with our own scripts for the force constants", "known_error": "In our test of r²SCAN near 300 K on 44 crystals that are bonded in three dimensions, it lay typically 13% above single crystals' measured values and 50% above polycrystals', and one in ten was off by a factor of 2."}, "notes": ["The conductivity is a mean over directions, for the perfect lattice as it is at 0 K, whether or not that survives to this temperature.", "The force constants were fitted to the forces in 58 randomly displaced supercells, with Born charges found by perturbation theory in our DFT code with r²SCAN.", "The strongest bonds set the cubic forces' share, which says little of a loosely held atom.", "The carriers' medians are weighted by the heat that each mode carries, and that of the free path needn't be the product of the other two. These medians follow whichever modes still carry the heat, so more scattering can raise them.", "Branches are counted from the lowest at each wavevector.", "The phonons' mesh has 273 wavevectors, and a listed mode's share of the heat is that of all its equivalent wavevectors together. The modes nearest Γ also stand for the longer waves that the mesh misses, so their shares, and those of the lowest frequencies, depend on the mesh.", "Tunnelling between branches is in the conductivity, and is left out of the shares of the heat and of the medians.", "The crystal is taken as perfectly ordered, and any mixing of its elements on one kind of site, as in a solid solution, would usually lower the conductivity, and greatly if their masses differ widely.", "The 4f levels of Dy, which scatter phonons and hold heat in a real crystal, are left out.", "Wavevectors q are in the reciprocal axes of the conventional cell.", "Our tests of these vibrations against measurement had no crystal with a partly filled 4f shell in the core.", "The remaining notes are on the crystal's structure and ground state.", "Dy is calculated as trivalent, with its 4f electrons held in the core, so their moment and levels are left out. Its PAW file is pslibrary's, regenerated with an added f projector that was set by agreement with VASP.", "In an intermetallic compound, boride, carbide or silicide of a transition metal, the gap in r²SCAN can be too wide as well as too narrow."], "values": {"conductivity_W_per_m_K": 13, "conductivity_by_axis_W_per_m_K": {"a": 12, "b": 11, "c": 15}, "isotopically_pure_conductivity_W_per_m_K": 14, "conductivity_in_100_nm_grains_W_per_m_K": 6.6, "conductivity_by_axis_within_one_100_nm_grain_W_per_m_K": {"a": 6.8, "b": 6.1, "c": 7.0}, "frequency_below_which_heat_is_carried_in_100_nm_grains_cm-1": {"50%": 105, "90%": 435}, "percent_of_heat_by_the_lowest_three_branches_in_100_nm_grains": 56, "lattice_thermal_diffusivity_mm2_per_s": 3.7, "isochoric_heat_capacity_MJ_per_m3_K": 3.47, "heat_carriers": {"median_free_path_nm": 89, "median_speed_km_per_s": 4.3, "median_lifetime_ps": 20, "percent_of_heat_capacity_that_carries_half_the_heat": 0.4}, "frequency_below_which_heat_is_carried_cm-1": {"50%": 79, "90%": 203}, "percent_of_heat_by_frequency_cm-1": {"0 to 50": 14, "50 to 100": 52, "100 to 150": 21, "150 to 200": 2, "200 to 250": 3, "250 to 300": 0, "300 to 350": 0, "350 to 400": 1, "400 to 450": 2, "over 450": 4}, "percent_of_heat_by_branch": {"1": 23, "2": 21, "3": 29, "4": 3, "5": 6, "6": 1, "7 to 72": 16}, "modes_that_carry_the_most_heat": [{"branch": 3, "at": "q = (0, 0, 1/13)", "equivalent_wavevectors": 2, "frequency_cm-1": 51, "speed_km_per_s": 7.0, "lifetime_ps": 150, "percent_of_heat": 10.1}, {"branch": 2, "at": "q = (1/7, 0, 0)", "equivalent_wavevectors": 2, "frequency_cm-1": 40, "speed_km_per_s": 4.9, "lifetime_ps": 85, "percent_of_heat": 3.5}, {"branch": 1, "at": "q = (1/7, 0, 1/13)", "equivalent_wavevectors": 4, "frequency_cm-1": 50, "speed_km_per_s": 4.4, "lifetime_ps": 60, "percent_of_heat": 3.3}, {"branch": 3, "at": "q = (1/7, 0, 0)", "equivalent_wavevectors": 2, "frequency_cm-1": 61, "speed_km_per_s": 7.1, "lifetime_ps": 35, "percent_of_heat": 3.0}, {"branch": 1, "at": "q = (0, 1/3, 1/13)", "equivalent_wavevectors": 4, "frequency_cm-1": 55, "speed_km_per_s": 4.3, "lifetime_ps": 46, "percent_of_heat": 2.9}, {"branch": 3, "at": "q = (0, 1/3, 0)", "equivalent_wavevectors": 2, "frequency_cm-1": 72, "speed_km_per_s": 6.7, "lifetime_ps": 28, "percent_of_heat": 2.8}, {"branch": 3, "at": "q = (0, 1/3, 1/13)", "equivalent_wavevectors": 4, "frequency_cm-1": 87, "speed_km_per_s": 5.8, "lifetime_ps": 23, "percent_of_heat": 2.6}, {"branch": 2, "at": "q = (0, 1/3, 0)", "equivalent_wavevectors": 2, "frequency_cm-1": 49, "speed_km_per_s": 4.7, "lifetime_ps": 49, "percent_of_heat": 2.5}], "heat_capacity_weighted_anharmonic_linewidth_percent_of_frequency": 1.0, "cubic_forces_at_classical_thermal_displacements_percent_of_harmonic": 16, "four_phonon_percent_of_heat_carrying_phonons_scattering": 3, "tunnelling_percent_of_conductivity": 3}, "structure": {"cell": {"a": 6.015, "b": 11.622, "c": 3.62}, "sites": [["Dy", "4g", 0.1272, 0.1495, 0], ["Mo", "4g", 0.1287, 0.4169, 0], ["B", "4h", 0.0241, 0.6934, 0.5], ["B", "4h", 0.1139, 0.5474, 0.5], ["B", "4h", 0.1337, 0.9681, 0.5], ["B", "4h", 0.2139, 0.814, 0.5]], "relaxed_in": "r²SCAN", "starting_structure": "a calculated one from the Materials Project"}, "ground_state": {"method": "r²SCAN", "program": "our DFT code", "energy_above_hull_meV_per_atom": 0, "magnetic_order_without_4f_moments": "none"}, "notes_on_the_results": {"notes": ["The conductivity would be 3% higher without four-phonon scattering, and unchanged in the relaxation-time approximation.", "Our own correction for the longest sound waves, which phono3py's mesh samples poorly, gives 18% of the conductivity.", "The grains' walls are taken to scatter every phonon. The conductivity in grains includes 0.43 W/(m K) of tunnelling, which was calculated again with the walls' scattering added to the modes' widths. The values by axis within one grain include tunnelling.", "Tunnelling isn't calculated again for the mean values without four-phonon scattering and with one isotope of each element, but is held at 0.43 W/(m K).", "By the fitted force constants, the lowest optical mode at Γ is 108 cm⁻¹, moving the atoms mostly along a, with 74% of its kinetic energy on Dy and 21% on Mo; and the lowest mode of the waves that double the cell, at q = (0, 1/2, 0), is 70 cm⁻¹, moving the atoms mostly along c, with 62% of its kinetic energy on Dy, 27% on Mo and 11% on B. A mode can be low because its atoms are heavy, so these shares needn't show which atom is held most loosely.", "A separate calculation of its harmonic spectrum, by frozen waves, found no imaginary mode at its own wavevectors."]}, "run_times": {"this_property": ["Drawing of randomly displaced supercells: 3 s on 4 vCPUs (AMD EPYC).", "Our DFT code, r²SCAN single point, 62 runs: from 18 s (72 atoms, 24 k-points) to 87 s (120 atoms, 36 k-points) on 16 vCPUs, summing to 37 min.", "Our DFT code, r²SCAN DFPT permittivity and Born charges with their ground state (24 atoms, 162 k-points, 400-point k-mesh for the field's response in a reduced basis): 7.1 min on 16 vCPUs (Intel Xeon).", "Our DFT code, r²SCAN DFPT permittivity and Born charges with their ground state (24 atoms, 616 k-points, 9,504-point k-mesh for the field's response in a reduced basis): 17 min on 32 vCPUs (AMD EPYC).", "phono3py and FourPhonon, phonon Boltzmann transport with three-phonon scattering and randomly sampled four-phonon processes, after a fit of force constants to given forces (24 atoms, 273 three-phonon q-points): 7.9 min on 16 vCPUs (AMD EPYC).", "Together these used 23 vCPU-hours."]}}